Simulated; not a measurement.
{"formula": "Cs3Rb2NpS6", "space_group": "C2/m", "property": "orbital make-up of the electronic states", "method": {"name": "r²SCAN+rVV10, with Löwdin's projections of the states", "program": "our DFT code", "known_error": "In our tests on 61 crystals, our DFT code and VASP agreed within 0.05 eV on a centre and 1 point on a share nine times in ten, but another choice of orbitals often changes a share by 10 to 60% of itself, and typically moves a centre by 0.1 eV, or by 0.3 for an early metal's d and 0.7 for a metal's p."}, "notes": ["Our DFT code projects the states on free atoms' orbitals, made orthogonal by Löwdin's method, and our own script averages over energy, so counts and shares are approximate.", "A shell's centre is the mean energy of the middle 80% of its filled states, over all its element's atoms, and its marks are the means around their 10% and 90% points. Its count includes its share of the bonds, so a formally empty shell has one too.", "Energies are from the valence-band top, and states are counted down to −12 eV, or −17 for Cs 5p, Rb 4p, Np 6d and S 3p. A shell may have gaps between its marks, so its centre is a mean and needn't be a level. Weight in a distant band can pull a mark far out, and the centre too.", "In reality the 5f states of Np are much changed by spin–orbit coupling and by correlation, which are left out, so their figures are only a rough guide.", "The shares of the highest filled and the lowest empty state are means over any states that are degenerate with them. Those within 0.3 eV can differ, since a flatter band nearby can outweigh that state.", "The rest of the states lies in shells that aren't named, such as most elements' outer s, or in no orbital, as between the atoms. Most metals' empty p shells aren't projected on, so their neighbours' counts and shares take in part of that weight.", "The empty d shell of Cs isn't projected on, so the other atoms' shares take in part of that weight.", "The d shell of Np is wide enough to take in part of the neighbours' states, so its weight in the filled states can be too high.", "These states are calculated without spin–orbit coupling, which would split Cs 5p and Rb 4p.", "The remaining notes are on the crystal's structure and ground state.", "With spin–orbit coupling a gap in r²SCAN+rVV10 is usually too narrow, so it needn't be nearer the real one than the gap without."], "caution": "The crystal's structure or ground state is in some doubt; see the notes after the results.", "structure": {"cell": {"a": 7.962, "b": 13.475, "c": 7.959, "beta": 108.64}, "sites": [["Cs", "2a", 0, 0, 0], ["Cs", "4g", 0, 0.3161, 0], ["Rb", "4h", 0, 0.1629, 0.5], ["Np", "2d", 0, 0.5, 0.5], ["S", "4i", 0.3121, 0, 0.7009], ["S", "8j", 0.1937, 0.3684, 0.6893]], "relaxed_in": "r²SCAN+rVV10", "starting_structure": "a calculated one from the Alexandria database"}, "values": {"filled_shells": {"Cs 5p": {"electrons_per_atom": 5.9, "centre_eV": -8.04, "lower_mark_eV": -8.4, "upper_mark_eV": -7.8}, "Rb 4p": {"electrons_per_atom": 6.0, "centre_eV": -9.95, "lower_mark_eV": -10.5, "upper_mark_eV": -9.8}, "Np 6d": {"electrons_per_atom": 3.0, "centre_eV": null, "lower_mark_eV": null, "upper_mark_eV": -2.0}, "Np 5f": {"electrons_per_atom": 3.9, "centre_eV": -1.09, "lower_mark_eV": -1.4, "upper_mark_eV": -0.9}, "S 3p": {"electrons_per_atom": 4.7, "centre_eV": -1.29, "lower_mark_eV": -2.3, "upper_mark_eV": -0.1}}, "shares_within_0.3_eV_of_the_valence_band_top_percent": {"S 3p": 96, "the rest": 4}, "shares_within_0.3_eV_of_the_conduction_band_bottom_percent": {"Np 5f": 100}, "shares_of_the_highest_filled_state_percent": {"S 3p": 97, "the rest": 3}, "shares_of_the_lowest_empty_state_percent": {"Np 5f": 100}}, "ground_state": {"method": "r²SCAN+rVV10", "program": "our DFT code", "energy_above_hull_meV_per_atom": 123, "magnetic_order": "none"}, "notes_on_the_results": {"notes": ["Part of Np 6d lies far down, among the s bands, which pull its lower mark down to −11.4 eV, and can pull its centre too, which comes out at −4.11 eV, so neither is given as a value.", "The highest energy at which Cs 5p holds most of the states is −7.72 eV, and the next band begins 5.20 eV above that. The highest energy at which Rb 4p holds most of the states is −9.62 eV, and the next band begins 1.15 eV above that.", "The remaining notes are on the crystal's structure and ground state.", "At its size, the gap in r²SCAN+rVV10 is typically 20 to 40% too narrow, by our tests, and can be under half the real one."]}, "run_times": {"this_property": ["Our DFT code, r²SCAN+rVV10 single point with density of states (12 atoms, 100 k-points, 648-point k-mesh for the density of states): 43 s on 16 vCPUs (Intel Xeon)."]}}